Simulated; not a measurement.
{"material": "amorphous SiO₂/largely crystalline HfO₂ with an oxide layer of 75% Zr and 25% Pm", "family": "dipole layers between amorphous silica and largely crystalline hafnia", "design": {"dopant": "Zr", "codopant": "Pm", "share": 25}, "added_cations_1e14_per_cm2": {"Pm": 1.81, "Zr": 5.44}, "method": "Learned potentials made this structure. NEP89 quenched the two films, and PET-MAD relaxed them, and then, with every mass set to 25 u, melted the middle of the stack at 5000 K, held it at 3200 K for 4.5 ps, cooled it to 1400 K in 9 ps and then to 100 K, and relaxed it. r²SCAN in our DFT code at 500 eV (PAW, Γ point, dipole correction) then relaxed it for up to 12 steps, towards 0.12 eV/Å. Atoms tagged 0 stayed where the potentials put them, and those tagged 2 moved as one body. The undoped stacks' and crystalline oxides' values were calculated beforehand in our DFT code, with the same PAW files. A threshold shift is the vacuum step of a blank, which is the same stack with a layer of HfO₂, less this stack's. The learned potential is poor for open 4f shells, so it melted La in place of Pm, and only the DFT relaxation tells the two apart. There Pm is trivalent, with its 4f electrons held in the core, so their levels are left out of the gap.", "check_against_measurements": "This method missed its check: for six elements, differences between mean shifts were 0.32 V off, where 0.25 was allowed and predicting no change gives 0.44. That supports a large change's direction, and not its size. The other quantities are unchecked. No measured shift was compared for Pm. No measured shift was compared for Zr.", "limits": "There is no silicon channel, gate metal or fixed charge, and the layer was put at the interface by hand. The potentials have no explicit long-range electrostatics. PET-MAD's energies favour large dipoles more than r²SCAN's do, so it probably exaggerates differences between layers. The slab's free faces can set its gap. The melt's height is fixed by an assumed volume for each oxide, which the added thickness mostly repeats.", "note": "This is one small glass. Its step scatters from glass to glass by 0.6 to 1.2 V, depending on the layer, so only the mean of many is a prediction. A state's shares are as our DFT code divides it among the atoms, and another division would give other shares.", "caution": "Some of these results are doubtful; see the notes after them.", "zero_of_the_shifts": "The blank only adds HfO₂ to HfO₂, which should shift nothing, yet its vacuum step lies 0.26 ± 0.05 V from that of the stack with no layer, for an unknown cause. So the zero of these shifts is unsure by about that much, and those from the blank were mostly more negative than the measured ones. This layer's mean shift is negative from the blank and positive from the stack with no layer, so the calculation doesn't show which way it moves a threshold.", "threshold_shift_of_all_cells_V": {"mean": -0.224, "standard_error": 0.069, "cells": 126, "mean_from_the_stack_with_no_layer": 0.037}, "r2SCAN": {"vacuum_step_hafnia_less_silica_eV": -0.936, "slab_gap_eV": 3.695, "highest_filled_state_shares": {"O": 0.96, "Si": 0.0, "Hf": 0.02, "Zr": 0.01, "Pm": 0.0}, "lowest_empty_state_shares": {"O": 0.28, "Si": 0.04, "Hf": 0.0, "Zr": 0.68, "Pm": 0.0}, "threshold_shift_V": -0.293, "largest_force_left_eV_per_angstrom": 0.096, "dopants": {"Pm": {"effective_coordination_number": 5.62, "oxygen_bond_angstrom": 2.355, "share_of_its_oxygens_on_Si": 0.17, "share_of_its_oxygens_on_Hf": 0.83}, "Zr": {"effective_coordination_number": 5.11, "oxygen_bond_angstrom": 2.063, "share_of_its_oxygens_on_Si": 0.32, "share_of_its_oxygens_on_Hf": 0.71}}, "Si_O_Si_bridges": 42, "oxygens_on_one_Si": 12, "O_O_bonds": 0}, "structure_from_the_learned_potentials": {"cell_angstrom": [10.5, 10.5, 29.0], "elements": "O Si O O Si Si O O O O O Si O Si O Si O O Si O O O O Si Si O Si O Si O Si O O O Si Si O O Si O O O Si O Si O Si Si Si O O O Si Si O O O Si O O O O O O O Si O O O O O O O O O Hf Hf O O O O O O O O Hf O O O O O O O Hf O O O O O O Hf Hf O O O O Hf O Hf Hf O O O Hf Hf O O O O Hf O O O Hf O Hf O O O Hf Hf Hf O Hf O Hf O Hf Hf Hf Hf O O Hf Zr Zr Zr Pm O O O O Zr O O O O Zr Zr O O Pm O O O O O", "tags": "10000011001001100010110110111100101010111001000100110000111000100000101021221112222212211222121221111221111112211112122111212222222222111122111111111111111111111111111", "positions_angstrom": [[6.0, 10.007, 11.066], [5.124, 1.172, 6.116], [5.323, 3.706, 8.454], [8.865, 1.651, 5.818], [7.66, 2.62, 6.337], [10.136, 1.412, 6.789], [7.969, 0.792, 11.762], [6.446, 1.75, 15.652], [8.237, 4.099, 6.085], [4.528, 6.225, 8.46], [1.634, 9.347, 10.217], [8.641, 9.618, 7.945], [7.549, 8.554, 5.094], [5.825, 0.772, 14.497], [1.824, 3.574, 14.499], [0.167, 6.698, 8.48], [8.772, 8.165, 7.243], [3.753, 8.69, 8.921], [2.112, 0.335, 9.548], [9.89, 0.076, 7.667], [2.301, 4.656, 12.261], [5.743, 1.499, 12.963], [0.75, 8.021, 7.683], [0.865, 8.006, 10.851], [0.122, 9.962, 13.172], [2.434, 0.303, 7.979], [7.175, 8.844, 10.586], [8.263, 9.42, 9.532], [2.002, 5.022, 10.743], [3.254, 4.509, 9.844], [5.025, 7.752, 8.504], [9.002, 6.321, 5.275], [6.093, 1.95, 10.24], [10.246, 2.674, 7.817], [9.214, 1.852, 11.91], [6.013, 2.256, 8.65], [10.433, 0.808, 12.287], [3.163, 4.462, 7.056], [0.12, 2.781, 9.471], [9.81, 4.65, 15.784], [8.241, 10.401, 17.096], [3.552, 1.296, 5.735], [1.809, 5.321, 6.754], [1.369, 10.122, 14.183], [9.44, 5.14, 6.303], [1.423, 5.681, 8.307], [2.34, 0.419, 6.37], [2.336, 4.978, 13.867], [8.935, 7.883, 5.635], [7.305, 10.165, 7.221], [0.256, 8.599, 12.227], [0.712, 4.164, 10.141], [4.047, 4.688, 8.448], [1.264, 8.144, 6.134], [5.156, 1.198, 7.753], [0.493, 4.634, 6.034], [6.053, 7.915, 9.794], [6.417, 1.074, 11.559], [9.345, 2.414, 10.375], [9.471, 5.82, 7.781], [0.996, 1.225, 5.964], [10.416, 8.448, 5.231], [1.36, 6.244, 14.245], [2.024, 6.709, 5.888], [6.22, 2.295, 5.625], [6.49, 9.203, 6.173], [7.465, 2.416, 7.942], [5.609, 8.139, 7.028], [10.21, 7.343, 9.893], [2.268, 9.375, 5.847], [3.437, 0.537, 10.476], [5.518, 10.246, 5.438], [4.363, 4.988, 23.856], [9.011, 7.149, 14.96], [6.847, 10.237, 22.089], [8.322, 3.237, 23.475], [0.195, 6.484, 15.852], [3.051, 1.465, 20.111], [0.613, 8.567, 16.435], [1.597, 3.234, 22.09], [4.365, 8.486, 23.853], [6.844, 3.238, 22.093], [9.57, 3.246, 21.888], [4.365, 1.487, 23.853], [5.142, 6.448, 17.908], [5.732, 4.988, 22.383], [4.322, 10.239, 21.896], [0.233, 3.233, 18.287], [8.182, 8.587, 19.61], [1.597, 6.734, 22.092], [1.923, 1.482, 23.903], [9.617, 1.489, 23.842], [5.502, 3.088, 18.227], [0.484, 4.984, 22.375], [0.053, 10.337, 18.295], [7.177, 8.488, 23.904], [1.922, 4.982, 23.905], [0.198, 1.501, 20.265], [0.229, 8.484, 20.184], [5.53, 1.507, 20.313], [1.582, 1.419, 18.713], [0.487, 8.483, 22.372], [4.319, 6.739, 21.897], [3.08, 4.915, 20.08], [5.145, 8.464, 20.134], [8.038, 3.308, 17.818], [9.267, 10.227, 19.833], [6.758, 9.985, 14.333], [4.276, 6.595, 19.766], [0.487, 1.483, 22.372], [7.178, 1.486, 23.903], [5.594, 10.48, 18.14], [6.326, 4.886, 16.207], [9.186, 6.676, 19.666], [4.182, 3.163, 19.763], [1.923, 8.485, 23.903], [2.666, 9.966, 18.682], [6.846, 6.737, 22.093], [1.6, 10.235, 22.087], [4.868, 6.261, 15.766], [0.05, 6.629, 18.158], [8.174, 1.392, 19.511], [9.616, 4.989, 23.849], [9.272, 3.197, 19.665], [9.617, 8.486, 23.844], [8.323, 6.735, 23.476], [4.317, 3.242, 21.898], [9.57, 6.738, 21.888], [7.175, 4.987, 23.906], [3.068, 3.233, 23.482], [8.323, 10.236, 23.473], [5.734, 1.486, 22.382], [9.573, 10.238, 21.888], [3.07, 10.233, 23.479], [8.176, 4.876, 19.878], [6.718, 4.869, 18.249], [1.331, 1.232, 16.664], [1.571, 4.997, 18.724], [3.069, 6.733, 23.482], [5.735, 8.488, 22.381], [4.382, 10.388, 19.774], [5.572, 4.993, 20.132], [0.179, 5.008, 20.24], [10.106, 0.082, 16.181], [3.159, 9.247, 14.545], [6.859, 1.564, 17.775], [7.783, 8.314, 13.983], [7.984, 3.614, 14.973], [7.868, 6.561, 18.075], [9.404, 9.755, 14.244], [3.613, 8.677, 12.681], [8.837, 2.993, 12.93], [0.774, 3.209, 16.103], [2.545, 7.007, 18.844], [3.85, 5.326, 14.361], [2.667, 3.163, 18.321], [1.64, 5.138, 16.731], [4.017, 9.225, 10.854], [1.267, 8.494, 18.37], [1.157, 1.58, 9.775], [7.678, 8.16, 11.923], [6.802, 8.507, 17.573], [9.639, 1.949, 15.609], [6.277, 7.476, 15.104], [1.898, 6.722, 10.85], [4.325, 0.289, 14.849], [3.614, 7.905, 15.869]]}, "structure_after_r2SCAN": {"cell_angstrom": [10.5, 10.5, 29.0], "elements": "O Si O O Si Si O O O O O Si O Si O Si O O Si O O O O Si Si O Si O Si O Si O O O Si Si O O Si O O O Si O Si O Si Si Si O O O Si Si O O O Si O O O O O O O Si O O O O O O O O O Hf Hf O O O O O O O O Hf O O O O O O O Hf O O O O O O Hf Hf O O O O Hf O Hf Hf O O O Hf Hf O O O O Hf O O O Hf O Hf O O O Hf Hf Hf O Hf O Hf O Hf Hf Hf Hf O O Hf Zr Zr Zr Pm O O O O Zr O O O O Zr Zr O O Pm O O O O O", "tags": "10000011001001100010110110111100101010111001000100110000111000100000101021221112222212211222121221111221111112211112122111212222222222111122111111111111111111111111111", "positions_angstrom": [[5.975, 9.884, 11.018], [5.124, 1.172, 6.116], [5.323, 3.706, 8.454], [8.865, 1.651, 5.818], [7.66, 2.62, 6.337], [10.136, 1.412, 6.789], [7.916, 0.703, 11.7], [6.562, 1.36, 15.522], [8.237, 4.099, 6.085], [4.528, 6.225, 8.46], [1.604, 9.318, 10.177], [8.641, 9.618, 7.945], [7.549, 8.554, 5.094], [5.767, 0.468, 14.408], [2.113, 3.292, 14.249], [0.167, 6.698, 8.48], [8.772, 8.165, 7.243], [3.753, 8.69, 8.921], [2.103, 0.325, 9.548], [9.89, 0.076, 7.667], [2.357, 4.49, 12.09], [5.642, 1.3, 12.923], [0.75, 8.021, 7.683], [0.876, 7.955, 10.803], [0.092, 9.905, 13.014], [2.434, 0.303, 7.979], [7.182, 8.767, 10.522], [8.275, 9.428, 9.523], [1.966, 4.97, 10.647], [3.205, 4.429, 9.767], [5.025, 7.752, 8.504], [9.002, 6.321, 5.275], [6.057, 1.878, 10.225], [10.246, 2.674, 7.817], [9.166, 1.75, 11.792], [6.013, 2.256, 8.65], [10.404, 0.71, 12.087], [3.163, 4.462, 7.056], [0.096, 2.755, 9.45], [9.996, 4.342, 15.422], [8.471, 9.993, 16.98], [3.552, 1.296, 5.735], [1.809, 5.321, 6.754], [1.28, 10.09, 14.07], [9.44, 5.14, 6.303], [1.423, 5.681, 8.307], [2.34, 0.419, 6.37], [2.552, 4.746, 13.673], [8.935, 7.883, 5.635], [7.305, 10.165, 7.221], [0.247, 8.501, 12.173], [0.628, 4.163, 10.096], [4.047, 4.688, 8.448], [1.264, 8.144, 6.134], [5.156, 1.198, 7.753], [0.493, 4.634, 6.034], [6.13, 7.825, 9.702], [6.356, 0.954, 11.522], [9.292, 2.336, 10.276], [9.471, 5.82, 7.781], [0.996, 1.225, 5.964], [10.416, 8.448, 5.231], [1.572, 6.007, 14.043], [2.024, 6.709, 5.888], [6.22, 2.295, 5.625], [6.49, 9.203, 6.173], [7.465, 2.416, 7.942], [5.609, 8.139, 7.028], [10.19, 7.319, 9.88], [2.268, 9.375, 5.847], [3.406, 0.487, 10.506], [5.518, 10.246, 5.438], [4.571, 4.604, 23.466], [9.26, 7.15, 14.862], [7.056, 9.852, 21.698], [8.531, 2.853, 23.085], [0.323, 6.151, 15.572], [3.299, 1.092, 19.748], [1.175, 8.323, 16.013], [1.806, 2.849, 21.699], [4.574, 8.101, 23.462], [7.053, 2.854, 21.702], [9.778, 2.861, 21.498], [4.574, 1.102, 23.463], [5.401, 6.096, 17.592], [5.941, 4.604, 21.993], [4.531, 9.855, 21.506], [0.46, 2.894, 17.944], [8.387, 8.192, 19.311], [1.806, 6.349, 21.702], [2.131, 1.097, 23.513], [9.826, 1.105, 23.451], [5.691, 2.775, 17.875], [0.692, 4.6, 21.984], [0.336, 9.947, 17.936], [7.385, 8.104, 23.514], [2.13, 4.597, 23.514], [0.42, 1.118, 19.882], [0.444, 8.115, 19.809], [5.798, 1.108, 19.832], [1.819, 1.063, 18.372], [0.696, 8.099, 21.982], [4.527, 6.355, 21.507], [3.304, 4.547, 19.74], [5.388, 8.078, 19.762], [8.231, 2.904, 17.508], [9.478, 9.84, 19.415], [6.642, 9.673, 14.039], [4.504, 6.221, 19.414], [0.696, 1.099, 21.981], [7.386, 1.102, 23.512], [5.761, 10.014, 17.755], [6.567, 4.547, 15.878], [9.414, 6.324, 19.312], [4.382, 2.809, 19.393], [2.131, 8.101, 23.513], [2.911, 9.608, 18.306], [7.055, 6.352, 21.703], [1.808, 9.85, 21.696], [5.123, 5.973, 15.497], [0.268, 6.368, 17.757], [8.396, 1.044, 19.275], [9.824, 4.605, 23.458], [9.49, 2.835, 19.309], [9.826, 8.101, 23.454], [8.532, 6.351, 23.086], [4.526, 2.858, 21.508], [9.779, 6.354, 21.497], [7.384, 4.602, 23.516], [3.276, 2.848, 23.092], [8.532, 9.851, 23.083], [5.943, 1.102, 21.991], [9.782, 9.853, 21.497], [3.278, 9.849, 23.089], [8.402, 4.508, 19.546], [6.956, 4.518, 17.927], [1.58, 0.926, 16.345], [1.806, 4.64, 18.388], [3.278, 6.349, 23.092], [5.944, 8.103, 21.991], [4.59, 9.977, 19.388], [5.794, 4.62, 19.781], [0.392, 4.674, 19.856], [10.339, -0.204, 15.896], [3.02, 8.984, 14.644], [6.965, 1.163, 17.695], [7.898, 8.154, 13.82], [8.129, 3.134, 14.929], [8.121, 6.178, 17.739], [9.34, 9.695, 14.04], [3.413, 8.607, 12.674], [8.83, 2.88, 12.828], [0.999, 2.902, 15.789], [2.776, 6.637, 18.526], [4.087, 5.101, 14.06], [2.882, 2.818, 17.978], [1.849, 4.796, 16.42], [3.944, 9.168, 10.9], [1.544, 8.131, 18.016], [1.178, 1.596, 9.759], [7.745, 8.009, 11.79], [7.052, 8.131, 17.325], [9.84, 1.631, 15.401], [6.569, 7.226, 15.048], [1.896, 6.665, 10.788], [4.283, 0.0, 14.844], [3.873, 7.579, 15.672]]}, "notes_on_the_results": {"known_limit": "Where our DFT code holds a lanthanide's 4f shell in the core, it uses pslibrary's PAW files with an added f projector. That projector was set by agreement with VASP, so a repeat in VASP isn't wholly independent. "}, "run_times": ["melt and quench of 2 cells with the learned potential PET-MAD, 64 runs (167 atoms): 2,367 to 5,759 s each on 4 vCPUs (AMD EPYC, Intel Xeon).", "r²SCAN relaxation in our DFT code, 127 runs (167 atoms): 127 to 958 s each on 16 vCPUs (AMD EPYC, Intel Xeon).", "HSE06 single point in our DFT code, 4 runs (167 atoms): 510 to 1,216 s each on 16 vCPUs (AMD EPYC, Intel Xeon)."]}